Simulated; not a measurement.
{"formula": "Mg3Ru2IrSn3", "space_group": "P-62m", "property": "relaxed structure and formation energy", "method": {"name": "r²SCAN", "program": "dft", "known_error": "On alloys and other crystals with few anions or none in our tests, it missed measured formation enthalpies by 0.05 eV per atom and volumes by 1.5% on average. Its competing phases and elements may have used any of our builds. Put on one zero, their energies agreed within 0.13 meV per atom in nine of ten, but about one magnetic run in fifty ended in another state."}, "notes": ["A learned potential took the relaxation's first steps, and DFT finished it. No distortion of lower symmetry was looked for, except any that an order of spins or orbitals brings, so the crystal may be unstable against one.", "The values with spin–orbit coupling rest on a further run, with no atom moved. All the others leave it out.", "The hull is built from a list of measured and predicted phases of these elements, in the same method. Most of those were relaxed by a learned potential and then loosely by DFT, which in a few left the potential's cell as it was.", "In our tests the cohesive energies of 22 transition metals missed by 0.4 eV per atom on average, and a compound carries its elements' errors in proportion.", "The states at the Fermi level are averaged over about 0.1 eV.", "Our list of phases has no other structure of this formula, so none was compared.", "r²SCAN puts grey tin, the reference for Sn, about 0.1 eV per atom too far below white tin, the metal (against the real difference in Mehl et al., arXiv:2010.07168). So a metal's formation energy can be about 0.1 eV too high for each Sn atom, as our fit to measured intermetallics also finds, with a wide scatter. That changes its energy above the hull only where elemental Sn is a competing phase."], "structure": {"cell": {"a": 7.477, "c": 3.251}, "sites": [["Mg", "3f", 0.2755, 0, 0], ["Ru", "2c", "1/3", "2/3", 0], ["Ir", "1b", 0, 0, 0.5], ["Sn", "3g", 0.6217, 0, 0.5]], "relaxed_in": "r²SCAN", "before_relaxation": {"source": "a calculated one from the Alexandria database", "space_group": "P-62m", "cell": {"a": 7.544, "c": 3.269}, "sites": [["Mg", "3f", 0.2766, 0, 0], ["Ru", "2c", "1/3", "2/3", 0], ["Ir", "1b", 0, 0, 0.5], ["Sn", "3g", 0.6216, 0, 0.5]]}}, "values": {"formation_energy_eV_per_atom": -0.193, "energy_above_hull_meV_per_atom": 113, "cohesive_energy_eV_per_atom": 4.04, "band_gap_eV": 0.0, "states_at_fermi_level_per_eV_per_atom": 0.44, "unenhanced_sommerfeld_coefficient_mJ_per_K2_per_mol_of_atoms": 1.04, "density_g_per_cm3": 8.69, "volume_Å3_per_atom": 17.49, "magnetic_order": "none", "formation_energy_with_spin_orbit_eV_per_atom": -0.187, "band_gap_with_spin_orbit_eV": 0.0, "states_at_fermi_level_with_spin_orbit_per_eV_per_atom": 0.44, "dimensions_of_bonding": 3, "is_polar": false, "nearest_neighbours_Å": {"Mg–Ir": 2.62, "Mg–Ru": 2.73, "Ir–Sn": 2.83}, "neighbours": {"Mg": "2 Ir at 2.62 Å, 2 Ru at 2.73 Å, 6 Sn (4 at 3.01 and 2 at 3.06 Å) and 2 Mg at 3.25 Å", "Ru": "3 Mg at 2.73 Å, 6 Sn at 2.85 Å and 2 Ru at 3.25 Å", "Ir": "6 Mg at 2.62 Å and 3 Sn at 2.83 Å", "Sn": "1 Ir at 2.83 Å, 4 Ru at 2.85 Å, 6 Mg (4 at 3.01 and 2 at 3.06 Å) and 2 Sn at 3.25 Å"}, "shortest_distances_of_other_pairs_Å": {"Ir–Ir": 3.25}, "lowest_mixture_of_other_formulas": [{"formula": "Mg2IrSn", "space_group": "P6_3/mmc", "share_of_atoms": 0.444, "formation_energy_eV_per_atom": -0.452, "structure_is_from": "OQMD"}, {"formula": "MgRuSn", "space_group": "P4/nmm", "share_of_atoms": 0.244, "formation_energy_eV_per_atom": -0.215, "structure_is_from": "OQMD"}, {"formula": "MgRu4Sn3", "space_group": "R-3m", "share_of_atoms": 0.237, "formation_energy_eV_per_atom": -0.169, "structure_is_from": "our own calculations"}, {"formula": "Ru3Sn7", "space_group": "Im-3m", "share_of_atoms": 0.074, "formation_energy_eV_per_atom": -0.166, "structure_is_from": "the Materials Project"}], "energy_above_that_mixture_meV_per_atom": 113}, "notes_on_the_results": {"notes": ["The formation energy is relative to hcp Mg, hcp Ru, fcc Ir and grey Sn.", "No lower state came from starting with parallel or opposed spins."]}, "run_times": {"relaxation_and_ground_state": ["The learned potential PET-MAD, first guess at the structure, which DFT may not use (9 atoms): 13 s on 4 vCPUs (AMD EPYC).", "r²SCAN single point, 11 runs: from 13 s (9 atoms, 275 k-points, spin-polarised, light settings) to 2.4 min (18 atoms, 150 k-points, spin-polarised, light settings) on 4 vCPUs (Intel Xeon), summing to 7.5 min.", "r²SCAN single point (18 atoms, 198 k-points, spin-polarised, light settings): 21 s on 16 vCPUs (AMD EPYC).", "r²SCAN relaxation (9 atoms, 300 k-points, 4 steps): 51 s on 4 vCPUs (Intel Xeon).", "r²SCAN single point with band energies (9 atoms, 324 k-points, bands at 144 k-points): 11 s on 16 vCPUs (AMD EPYC).", "r²SCAN single point with density of states (9 atoms, 144 k-points, 1,152-point k-mesh for the density of states): 45 s on 4 vCPUs (Intel Xeon).", "r²SCAN+SOC single point with density of states (9 atoms, 144 k-points, 1,152-point k-mesh for the density of states): 14 s on 16 vCPUs (AMD EPYC).", "Together these used 50 vCPU-minutes."]}}